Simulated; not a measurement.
{"formula": "CaAl2I8", "space_group": "C2/m", "property": "band gap under pressure", "method": {"name": "r²SCAN+rVV10, from cells of slightly less and more volume with the shape and atoms relaxed, at 0 K", "program": "dft", "known_error": "In our tests of r²SCAN on nine mostly stiff crystals without moments, the gap's dE/d ln V was on average 1.0 eV from the measured one and its dE/dP 7 meV per GPa, though a soft crystal's error per GPa can be many times that."}, "notes": ["Its molecules, chains or layers are only weakly bound to one another, so the modulus, and any slope per GPa, is rough.", "The slopes leave out spin–orbit coupling, which can change them.", "The remaining notes are on the crystal's structure and ground state.", "The crystal lies 10 meV per atom above another structure of this formula, one built by analogy with a form of CdAl₂Cl₈, in space group Pc.", "The gap of a halide in r²SCAN+rVV10 is typically 25 to 35% too narrow, by our tests.", "With spin–orbit coupling a gap in r²SCAN+rVV10 is usually too narrow, so it needn't be nearer the real one than the gap without."], "caution": "The crystal's structure or ground state is in some doubt; see the notes after the results.", "values": {"gap_slope_with_pressure_meV_per_GPa": null, "gap_slope_with_log_volume_eV": null, "least_direct_gap_slope_with_log_volume_eV": 2.96, "hydrostatic_bulk_modulus_GPa": 8.2}, "structure": {"cell": {"a": 14.985, "b": 8.747, "c": 7.03, "beta": 93.5}, "sites": [["Ca", "2a", 0, 0, 0], ["Al", "4i", 0.1771, 0, 0.6258], ["I", "4i", 0.1782, 0, 0.2616], ["I", "4i", 0.3364, 0, 0.7557], ["I", "8j", 0.0908, 0.2345, 0.741]], "relaxed_in": "r²SCAN+rVV10", "starting_structure": "a calculated one from the Open Quantum Materials Database"}, "ground_state": {"method": "r²SCAN+rVV10", "program": "dft", "energy_above_hull_meV_per_atom": 10, "band_gap_eV": 3.29, "band_gap_with_spin_orbit_eV": 3.08, "magnetic_order": "none"}, "notes_on_the_results": {"notes": ["With 2% less and more volume (steps of 0.02 in ln V), and the shape and atoms relaxed, the pressure changes by +0.18 and −0.15 GPa, which is a bulk modulus of 8.2 GPa. Each 1% of volume changes a by 0.18%, b by 0.66% and c by 0.16%, and the angles too.", "The r²SCAN+rVV10 gap changes by −62 meV when squeezed and by +54 meV when stretched. Those make no single slope, as the bottom of the conduction bands moves to another k-point when stretched. The squeezed side alone gives a dE/d ln V of 3.09 eV and the stretched side 2.68, and neither counts as a result.", "The least direct gap changes by −62 meV when squeezed and by +57 meV when stretched, so its dE/d ln V is 2.96 eV and its dE/dP is −360.3 meV per GPa.", "The remaining notes are on the crystal's structure and ground state.", "The crystal's relaxation moved far from the starting structure."]}, "run_times": {"this_property": ["r²SCAN+rVV10 relaxation in a fixed cell, 9 runs (11 atoms, 90 k-points): from 13 s (1 step) to 53 s (4 steps) on 16 vCPUs (Intel Xeon), summing to 4.2 min.", "r²SCAN+rVV10 single point with band energies, 3 runs (11 atoms, 24 k-points, bands at 32 k-points): 9 to 11 s each on 16 vCPUs (Intel Xeon), summing to 30 s.", "Together these used 75 vCPU-minutes."]}}